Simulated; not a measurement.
{"formula": "SrMg2InSn2", "space_group": "P-3m1", "property": "electric field gradients and quadrupole couplings", "method": {"name": "r²SCAN", "program": "dft", "known_error": "In our tests on 74 crystals, 83 quadrupole couplings of various elements lay typically 10% from the measured ones, and within 25% four times in five, though small ones can be far off."}, "notes": ["The gradients are for atoms at rest. Vzz is the tensor's principal value of largest size. A coupling is the size of eQVzz/h, for the isotope's tabulated quadrupole moment Q (Stone, IAEA, INDC(NDS)-0833, 2021).", "Spin–orbit coupling is left out, which can move the gradients at and beside In and Sn. In our tests it moved some heavy elements' by next to nothing, and Bi's in Bi₂Se₃ by over half."], "caution": "Some of these results are doubtful; see the notes after them.", "values": {"sites": {"Sr": {"Vzz_1e21_V_per_m2": 0.69, "asymmetry": 0.0, "isotope": "87Sr", "quadrupole_coupling_size_MHz": 5.1, "highest_NQR_line_MHz": 0.85}, "Mg": {"Vzz_1e21_V_per_m2": 0.32, "asymmetry": 0.0, "isotope": "25Mg", "quadrupole_coupling_size_MHz": 1.54, "highest_NQR_line_MHz": 0.462}, "In": {"Vzz_1e21_V_per_m2": 2.75, "asymmetry": 0.0, "Vzz_axis": "along c", "isotope": "115In", "quadrupole_coupling_size_MHz": 51.4, "highest_NQR_line_MHz": 8.56}, "Sn": {"Vzz_1e21_V_per_m2": null}}}, "structure": {"cell": {"a": 4.936, "c": 7.797}, "sites": [["Sr", "1a", 0, 0, 0], ["Mg", "2d", "1/3", "2/3", 0.3518], ["In", "1b", 0, 0, 0.5], ["Sn", "2d", "1/3", "2/3", 0.7473]], "relaxed_in": "r²SCAN", "starting_structure": "a calculated one from the Alexandria database"}, "ground_state": {"method": "r²SCAN", "program": "dft", "energy_above_hull_meV_per_atom": 84, "magnetic_order": "none"}, "notes_on_the_results": {"notes": ["In 10²¹ V/m², Vzz comes out as −0.47 (asymmetry 0.00) at Sn. That isn't given as a value, since it changes much with the k-points.", "By Löwdin's projections, In's p orbital along the axis of Vzz holds 0.70 electrons, and the two across it 0.80 each on average. These counts move charge from anions to cations, so they compare only between sites with like neighbours, and to about 0.03 electron. In our tests an imbalance of under 0.2 electron followed the gradient poorly.", "At Sr and Mg, a coarser mesh of k-points may change the gradient by up to a quarter, or by 0.04 × 10²¹ V/m² where it is small."]}, "run_times": {"this_property": ["r²SCAN single point with electric field gradients (6 atoms, 3,087 k-points): 10 s on 16 vCPUs (AMD EPYC).", "r²SCAN single point with electric field gradients (6 atoms, 1,352 k-points): 18 s on 4 vCPUs (AMD EPYC).", "r²SCAN single point (6 atoms, 700 k-points): 14 s on 4 vCPUs (AMD EPYC).", "Together these used 4.8 vCPU-minutes."]}}